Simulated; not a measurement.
{"series": "Capture at the levels of Zn_Ga in crystalline InGaZnO₄, with Ga and Zn ordered in rows", "what_changes": "the charge", "about": "These values are gathered from the members' own records, and the series may have further members that aren't given here. A pair of members is compared in the methods that have both. The methods disagree on it if two put it in opposite orders, each by more than any stated margin, and it's otherwise too close to tell if one is within that margin. Signs are counted likewise. A percentage is null where the mean size is within the margin. Agreement between methods doesn't show that they're right.", "quantities": [{"quantity": "the level above the valence band, in eV", "methods_and_checks": ["DFT, in supercells of 120 to 224 sites, with the screened hybrid HSE06, r²SCAN with 1/ε∞ of exact exchange (DD-r²SCAN), the middle-range hybrid HISS and plain r²SCAN. Each has its own band edges and its own curves, along the line between the two charges' minima. A small v is a vacancy. HSE06's levels passed their lab check, missing 55 measured ones, mostly in Si, Ge and GaN, by 0.13 eV on average (10% of the gap), while HISS's and r²SCAN's failed it. HSE06's differences within a host missed by 0.14 eV, nearly their own mean size, its only three in oxides were about 0.4 eV too shallow, and no gate oxide or silicon nitride was checked."], "members": [{"member": "(+1/0)", "note": "Its own record has further notes. It's outside the gap in r²SCAN."}, {"member": "(0/-1)", "HSE06": 0.64, "DD-r²SCAN": 1.27, "HISS": 1.15, "r²SCAN": 0.21}]}, {"quantity": "the mean of the two charges' relaxation energies, in eV", "methods_and_checks": ["DFT, in supercells of 120 to 224 sites, with the screened hybrid HSE06, r²SCAN with 1/ε∞ of exact exchange (DD-r²SCAN), the middle-range hybrid HISS and plain r²SCAN. Each has its own band edges and its own curves, along the line between the two charges' minima. A small v is a vacancy. These missed their lab check: 20 in HSE06, mostly in GaN, were too large by 0.17 eV on average (53% of their mean), as an offset and not a factor, though changes within a host were good to 28%."], "members": [{"member": "(+1/0)", "note": "Its own record has further notes. HSE06's, DD-r²SCAN's, HISS's and r²SCAN's rest on an extended curve."}, {"member": "(0/-1)", "note": "r²SCAN's rests on an extended curve.", "HSE06": 0.84, "DD-r²SCAN": 1.06, "HISS": 1.18, "r²SCAN": 0.41}]}, {"quantity": "the classical barrier to capturing an electron, in eV, where the level is in the gap and the curves give one under 2.5", "methods_and_checks": ["DFT, in supercells of 120 to 224 sites, with the screened hybrid HSE06, r²SCAN with 1/ε∞ of exact exchange (DD-r²SCAN), the middle-range hybrid HISS and plain r²SCAN. Each has its own band edges and its own curves, along the line between the two charges' minima. A small v is a vacancy. These missed their lab check: half of 16 in HSE06 were 0.12 to 2.3 eV where the measured activation energy is under 0.09, so a high one doesn't show that the real capture is slow."], "members": [{"member": "(+1/0)", "note": "Its own record has further notes. HSE06's, DD-r²SCAN's and HISS's rest on an extended curve."}, {"member": "(0/-1)"}]}, {"quantity": "the classical barrier to capturing a hole, in eV, where the level is in the gap and the curves give one under 2.5", "methods_and_checks": ["DFT, in supercells of 120 to 224 sites, with the screened hybrid HSE06, r²SCAN with 1/ε∞ of exact exchange (DD-r²SCAN), the middle-range hybrid HISS and plain r²SCAN. Each has its own band edges and its own curves, along the line between the two charges' minima. A small v is a vacancy. These missed their lab check: half of 16 in HSE06 were 0.12 to 2.3 eV where the measured activation energy is under 0.09, so a high one doesn't show that the real capture is slow."], "members": [{"member": "(+1/0)", "note": "Its own record has further notes. HSE06's, DD-r²SCAN's and HISS's rest on an extended curve."}, {"member": "(0/-1)", "note": "DD-r²SCAN's, HISS's and r²SCAN's rest on an extended curve.", "HSE06": 0.0, "HISS": 0.0}]}]}